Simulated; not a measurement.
{"formula": "InSnMoO6", "space_group": "P4_2nm", "property": "relaxed structure and formation energy", "method": {"name": "r²SCAN+U (U = 2.7 eV on Mo)", "program": "dft", "known_error": "On oxides and halides with a U in our tests, it missed measured formation enthalpies by 0.03 eV per atom and volumes by 1% on average. Its competing phases and elements may have used any of our builds. Put on one zero, their energies agreed within 0.13 meV per atom in nine of ten, but about one magnetic run in fifty ended in another state."}, "notes": ["A learned potential took the relaxation's first steps, and DFT finished it. No distortion of lower symmetry was looked for, except any that an order of spins or orbitals brings, so the crystal may be unstable against one.", "The values with spin–orbit coupling rest on a further run, with no atom moved and the spins started along c. All the others leave it out.", "The hull is built from a list of measured and predicted phases of these elements, in the same method. Most of those were relaxed by a learned potential and then loosely by DFT, which in a few left the potential's cell as it was.", "The energies of the metals with a U, and of O₂, F₂ and Cl₂, each have a shift that is fitted to measured formation enthalpies.", "A label such as O1 counts that element's sites, in the structure's order.", "Our list of phases has no other structure of this formula, so none was compared.", "The gap in r²SCAN+U may be too narrow, but a U on Mo or W can also open a gap in a crystal that is really a metal.", "r²SCAN+U can choose the wrong magnetic order, or give one to a crystal that really has none.", "A U can give moments to a compound with one d electron that really has none, as it does the metal SrVO₃, and VO₂, whose ions really pair."], "caution": "Some of these results are doubtful; see the notes after them.", "structure": {"cell": {"a": 4.729, "c": 9.691}, "sites": [["In", "2a", 0, 0, 0], ["Sn", "2a", 0, 0, 0.3337], ["Mo", "2a", 0, 0, 0.666], ["O", "4c", 0.1852, 0.1852, 0.5061], ["O", "4c", 0.1961, 0.1961, 0.8237], ["O", "4c", 0.2116, 0.2116, 0.1742]], "relaxed_in": "r²SCAN+U (U = 2.7 eV on Mo)", "before_relaxation": {"source": "a calculated one from the Alexandria database", "space_group": "P4_2nm", "cell": {"a": 4.805, "c": 9.811}, "sites": [["In", "2a", 0, 0, 0], ["Sn", "2a", 0, 0, 0.3334], ["Mo", "2a", 0, 0, 0.6662], ["O", "4c", 0.1851, 0.1851, 0.5059], ["O", "4c", 0.1955, 0.1955, 0.8235], ["O", "4c", 0.2098, 0.2098, 0.1734]]}}, "values": {"formation_energy_eV_per_atom": -1.952, "energy_above_hull_meV_per_atom": 18, "band_gap_eV": 1.94, "gap_is_direct": false, "least_direct_gap_eV": 1.99, "density_g_per_cm3": 6.52, "volume_Å3_per_atom": 12.04, "magnetic_order": "antiferromagnetic", "kind_of_order_is_decided_in_this_method": true, "net_moment_μB_per_formula_unit": 0.0, "formation_energy_with_spin_orbit_eV_per_atom": -1.949, "band_gap_with_spin_orbit_eV": 1.94, "dimensions_of_bonding": 3, "is_polar": true, "nearest_neighbours_Å": {"Mo–O": 1.93, "Sn–O": 2.03, "In–O": 2.11}, "neighbours": {"In": "6 O (2 at 2.11, 2 at 2.15 and 2 at 2.20 Å) [InO₆ octahedron, angles 75 to 103°]", "Sn": "6 O (2 at 2.03, 2 at 2.08 and 2 at 2.10 Å) [SnO₆ octahedron, angles 73 to 101°]", "Mo": "6 O (2 at 1.93, 2 at 1.98 and 2 at 2.01 Å) [MoO₆ octahedron, angles 77 to 101°]", "O1": "1 Mo at 1.98 Å, 1 Sn at 2.08 Å and 1 In at 2.11 Å", "O2": "1 Mo at 2.01 Å, 1 Sn at 2.03 Å and 1 In at 2.15 Å", "O3": "1 Mo at 1.93 Å, 1 Sn at 2.10 Å and 1 In at 2.20 Å"}, "shortest_distances_of_other_pairs_Å": {"Sn–Mo": 3.22, "In–Sn": 3.23, "In–Mo": 3.24}, "lowest_mixture_of_other_formulas": [{"formula": "SnO2", "space_group": "P4_2/mnm", "share_of_atoms": 0.333, "formation_energy_eV_per_atom": -1.968, "structure_is_from": "the Materials Project"}, {"formula": "In2Mo3O12", "space_group": "P2_1/c", "share_of_atoms": 0.315, "formation_energy_eV_per_atom": -1.947, "structure_is_from": "the Materials Project"}, {"formula": "In2O3", "space_group": "Ia-3", "share_of_atoms": 0.185, "formation_energy_eV_per_atom": -1.94, "structure_is_from": "the Materials Project"}, {"formula": "MoO2", "space_group": "P4_2/mnm", "share_of_atoms": 0.167, "formation_energy_eV_per_atom": -2.052, "structure_is_from": "the Materials Project"}], "energy_above_that_mixture_meV_per_atom": 18}, "notes_on_the_results": {"notes": ["Through its 6 O, In shares edges with 1 Sn and 1 Mo, and corners with 4 Sn and 4 Mo. Through its 6 O, Sn shares edges with 1 In and 1 Mo, and corners with 4 In and 4 Mo. Through its 6 O, Mo shares edges with 1 In and 1 Sn, and corners with 4 In and 4 Sn.", "The formation energy is relative to tetragonal In, grey Sn, Mo's fitted energy and O₂'s fitted energy.", "Occupations of the d shells' natural orbitals, out of 1 for each spin, with U = 2.7 eV on Mo: Mo, majority 0.97, 0.40, 0.37, 0.34, 0.33 and minority 0.38, 0.37, 0.29, 0.28, 0.14.", "The electrons with a U may settle in several states, and this is the lowest that a search found in this cell.", "The band gap is indirect, from a point near k = (0.3, 0.23, 0) to a point near k = (0.35, 0.35, 0). The least direct gap lies at a point near k = (0.31, 0.31, 0). Here k is in the reciprocal axes of the conventional cell."]}, "run_times": {"relaxation_and_ground_state": ["The learned potential PET-MAD, first guess at the structure, which DFT may not use (18 atoms): 11 s on 4 vCPUs (AMD EPYC).", "r²SCAN+U single point, 11 runs: from 15 s (18 atoms, 75 k-points, light settings) to 50 s (18 atoms, 192 k-points, spin-polarised) on 4 vCPUs (AMD EPYC), summing to 5.2 min.", "r²SCAN+U single point, 4 runs (spin-polarised): from 14 s (36 atoms, 32 k-points, light settings) to 20 s (18 atoms, 192 k-points) on 16 vCPUs (AMD EPYC), summing to 67 s.", "r²SCAN+U search for the lowest filling of the orbitals, 2 runs (18 atoms, 18 k-points, spin-polarised, light settings): 22 to 89 s each on 4 vCPUs (AMD EPYC).", "r²SCAN+U relaxation (18 atoms, 75 k-points, spin-polarised, 6 steps): 17 s on 16 vCPUs (AMD EPYC).", "r²SCAN+U single point with band energies, 3 runs (18 atoms, 192 k-points, spin-polarised): from 22 s (bands at 70 k-points) to 25 s (bands at 41 k-points) on 16 vCPUs (AMD EPYC), summing to 69 s.", "r²SCAN+U single point with band energies (18 atoms, 32 k-points, bands at 17 k-points, spin-polarised): 26 s on 4 vCPUs (AMD EPYC).", "r²SCAN+U+SOC single point with band energies (18 atoms, 32 k-points, bands at 17 k-points): 60 s on 16 vCPUs (AMD EPYC).", "Together these used 87 vCPU-minutes."]}}